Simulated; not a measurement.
{"material": "amorphous Ge₅₀Sb₂₀Te₃₀", "nominal_atomic_percent": {"Ge": 50.0, "Sb": 20.0, "Te": 30.0}, "how_its_cells_were_made": "A learned potential (a NEP) cooled 6 melts of about 100 atoms (starting temperature 1200 K) at 0.7 K/ps, under 0.3 GPa, and another, PET-MAD, annealed them. VASP, in r²SCAN+rVV10 without spin, then relaxed each glass's atoms and volume at 0 K. The melts were cooled under a load, which was chosen to bring six trial glasses near their measured densities. So fast a quench leaves more disorder than a real glass has, and the composition may really crystallise or unmix.", "cell": "Number 1 of 6. One cell's values scatter about the glass's.", "atoms_in_the_cell": {"Ge": 50, "Sb": 20, "Te": 30}, "structure": {"method": "A learned potential's quench, last relaxed in r²SCAN+rVV10 by our DFT code.", "cubic_cell_side_angstrom": 14.324, "positions_angstrom": {"Ge": [[9.84, 3.21, 12.96], [11.9, 6.48, 0.24], [13.29, 1.54, 3.58], [5.62, 1.95, 8.83], [7.39, 1.13, 7.24], [8.06, 3.11, 0.34], [4.26, 8.77, 10.53], [0.03, 3.96, 12.26], [6.5, 7.88, 11.07], [9.53, 1.76, 3.96], [10.26, 0.83, 12.43], [3.2, 10.3, 3.47], [0.63, 8.59, 1.39], [11.39, 4.96, 5.12], [10.12, 7.14, 11.07], [5.53, 1.41, 3.19], [7.38, 11.99, 12.13], [12.79, 7.73, 2.26], [9.15, 4.86, 11.16], [13.61, 5.8, 8.5], [8.31, 8.49, 5.11], [8.44, 12.75, 9.9], [1.79, 0.93, 10.86], [2.11, 7.97, 6.51], [9.25, 5.12, 3.9], [2.9, 9.6, 12.46], [0.59, 10.12, 9.17], [5.51, 13.65, 11.78], [13.05, 11.88, 2.95], [13.61, 6.28, 12.7], [7.31, 4.33, 5.18], [9.52, 1.78, 8.36], [9.61, 3.43, 2.18], [1.22, 7.83, 13.38], [0.7, 2.69, 14.25], [7.49, 9.47, 12.71], [10.01, 9.93, 0.84], [8.86, 0.75, 10.46], [12.55, 6.99, 10.58], [7.36, 4.91, 7.53], [10.62, 10.37, 11.38], [11.58, 1.18, 7.13], [7.67, 7.3, 7.26], [4.04, 12.63, 10.03], [4.57, 6.82, 1.89], [7.27, 1.9, 4.9], [9.27, 4.12, 8.82], [11.56, 2.49, 5.1], [11.58, 9.84, 2.74], [12.53, 0.13, 11.6]], "Sb": [[9.54, 7.63, 13.71], [2.21, 14.23, 2.66], [4.88, 4.5, 8.48], [8.95, 13.37, 13.98], [8.47, 8.65, 9.43], [11.69, 3.82, 0.55], [13.7, 6.25, 4.42], [6.5, 5.21, 11.51], [6.04, 9.09, 0.61], [3.78, 3.39, 5.99], [13.67, 12.17, 5.58], [6.54, 1.76, 11.3], [10.97, 13.03, 6.29], [0.77, 0.34, 5.15], [5.01, 5.55, 4.57], [0.16, 3.65, 2.36], [3.4, 2.94, 13.83], [12.08, 14.19, 1.79], [14.02, 1.6, 8.2], [5.13, 7.76, 6.62]], "Te": [[7.3, 12.87, 7.5], [11.37, 11.68, 13.66], [3.37, 0.04, 13.18], [1.74, 11.63, 11.21], [4.13, 11.01, 14.3], [3.2, 6.17, 13.89], [14.18, 0.26, 13.91], [6.0, 9.82, 4.92], [6.65, 0.96, 0.75], [13.59, 8.01, 6.79], [3.38, 0.48, 8.56], [12.63, 2.75, 10.66], [6.64, 5.25, 0.02], [0.01, 13.2, 8.69], [4.59, 13.37, 3.88], [2.42, 10.64, 5.99], [10.55, 9.83, 5.17], [3.04, 2.84, 2.66], [0.93, 11.25, 1.64], [2.34, 3.65, 10.98], [11.0, 12.25, 9.54], [1.12, 4.11, 6.18], [5.08, 10.55, 8.83], [2.32, 7.64, 3.26], [7.75, 10.96, 1.86], [13.21, 9.48, 11.24], [10.96, 5.79, 7.6], [9.8, 13.51, 3.67], [8.52, 7.31, 2.77], [2.07, 7.7, 9.39]]}}, "density": {"method": "The volume that VASP's r²SCAN+rVV10 gave after the learned potential's quench.", "known_error": "It was about 4% under the measured density in 32 chalcogenide glasses and films.", "g_per_cm3": 5.59}, "thermal_conductivity": {"method": "Calculated by the harmonic theory of Allen and Feldman, in r²SCAN+rVV10 without spin, by our plane-wave PAW DFT code. That relaxed the cell's atoms again at its volume, to 0.003 eV/Å, and found its force constants by perturbation theory, at 300 eV and Γ. They were interpolated to 4×4×4 wavevectors. The long-ranged forces of the Born charges are left out in this cell, where the filled and empty levels at that k-point, which may be a defect's, lie within 0.5 eV, and the levels there are smeared by 0.05 eV. A mode's diffusivity sums its couplings to the others by the heat flux, and we gave that sum's delta function a Gaussian's standard deviation of 0.38 meV, which is four spacings of the lower half of the modes. The modes have Bose–Einstein statistics, and the structure is frozen at every temperature. Anharmonicity, the long free paths of sound waves, any electrons' heat and a film's interfaces are left out.", "known_error": "It usually reads low, and it failed its check on changes. For about 35 chalcogenide glasses and films at room temperature, it gave a median of about 0.75 of the measured value, and 0.6 to 1.15 for eight in ten. Most bulk selenides read about 0.7, as did Ge₂Sb₂Te₅, the best-measured film, while one laboratory's films and two Te-rich glasses mostly read high. It followed the changes among bulk Ge–Ga–Se glasses, but among like tellurides it did worse than assuming none. Other temperatures are unchecked, and many such glasses soften or crystallise below 600 K.", "at_300_k_w_per_m_k": 0.174, "along_x_y_and_z_at_300_k_w_per_m_k": [0.179, 0.16, 0.183], "by_temperature_w_per_m_k": {"100 K": 0.16, "150 K": 0.168, "200 K": 0.172, "250 K": 0.173, "300 K": 0.174, "400 K": 0.175, "500 K": 0.176, "600 K": 0.176}}, "run_times": ["r²SCAN+rVV10 relaxation, perturbation theory and Allen–Feldman sums in our DFT code (100 atoms): 1,006 s on 16 vCPUs (AMD EPYC)."]}